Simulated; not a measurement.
{"formula": "TlAl(SO4)2", "space_group": "P-3m1", "property": "large polarons", "method": {"name": "r²SCAN, by Fröhlich's model and Feynman's solution of it, from the band masses, the Born charges and the vibrations at Γ", "program": "dft", "known_error": "In our tests on six simple semiconductors and halides, the electrons' coupling lay within 20% of the value that follows from measurements in five (listed by Devreese, arXiv:cond-mat/0004497) and was half of it in CuCl (whose measured phonon we took from memory), and holes, edges of d or f bands and compounds of Pb, Bi or Po weren't tested."}, "notes": ["Spin–orbit coupling is left out. Where an edge is made of the levels of Tl, other than s levels, it can change that carrier's mass severalfold, and the other values change with the mass.", "Masses are in electron masses, at the polar phonons' energy from each band edge, and α is the Fröhlich coupling. The model leaves out short-range forces, which can trap a carrier whatever its α.", "The remaining notes are on the crystal's structure and ground state.", "The gap in r²SCAN is typically 20 to 30% too narrow, by our tests.", "With spin–orbit coupling a gap in r²SCAN is usually too narrow, so it needn't be nearer the real one than the gap without."], "caution": "Some of these results are doubtful; see the notes after them.", "structure": {"cell": {"a": 4.992, "c": 8.017}, "sites": [["Tl", "1a", 0, 0, 0], ["Al", "1b", 0, 0, 0.5], ["S", "2d", "1/3", "2/3", 0.2977], ["O", "2d", "1/3", "2/3", 0.1168], ["O", "6i", 0.1727, 0.8273, 0.3596]], "relaxed_in": "r²SCAN", "starting_structure": "a calculated one from the Materials Cloud three-dimensional crystals database, as copied in the data set Massive Atomic Diversity"}, "values": {"electron_frohlich_coupling": null, "electron_polaron_binding_meV": null, "electron_polaron_mass_m_e": null, "hole_frohlich_coupling": null, "hole_polaron_binding_meV": null, "hole_polaron_mass_m_e": null, "mean_longitudinal_polar_phonon_meV": null}, "ground_state": {"method": "r²SCAN", "program": "dft", "energy_above_hull_meV_per_atom": 36, "magnetic_order": "none"}, "notes_on_the_results": {"notes": ["A vibration at Γ is imaginary, at 140i cm⁻¹, so the crystal would distort. That vibration's kinetic energy is 100% O.", "ε∞ is 2.57. What follows is for the undistorted crystal, and leaves out any vibration that stays imaginary with the long wave's own field. By the others, 1/ε∞ − 1/ε₀, as a mean over directions, is 0.281. The longitudinal polar modes that screen most lie between 7 and 158 meV. One mean stands for them only roughly. Of all this, only ε∞ counts as a value.", "Electrons, at A: the conductivity mass is 0.77, and α uses ⟨√m⟩² = 0.77. Summed over the polar modes, α is 5.54, and with a mean phonon of 37 meV the length √(ħ/2mω) is 11.5 Å. The polaron is bound by 229 meV, and its mass is 4.1. The polaron's binding and mass are unsure, since so strongly coupled a carrier may well trap itself and hop, which a large polaron's model doesn't describe. None of these numbers for the electrons counts as a value, since the crystal would distort.", "Holes, at Γ: the conductivity mass is 2.5, and α uses ⟨√m⟩² = 3.2. Summed over the polar modes, α is 11.21, and with a mean phonon of 37 meV the length √(ħ/2mω) is 5.6 Å. The polaron is bound by 605 meV, and its mass is 2100. With the band's anisotropy, the coupling is taken to add to the polaron's mass as α = 15.13 would in a round band. By direction and band, the masses run from about 1.6 to 16 or more, so one mass stands for them only roughly. The polaron's binding and mass are unsure, since so strongly coupled a carrier may well trap itself and hop, which a large polaron's model doesn't describe. None of these numbers for the holes counts as a value, since the crystal would distort, and since in r²SCAN another valley at M, or a flat stretch of the band, lies within 0.05 eV of their edge, and the model leaves that out.", "The remaining notes are on the crystal's structure and ground state.", "The crystal lies 36 meV per atom above another structure of this formula, one built by analogy with a form of RbAlS₂O₈, in space group P-3."]}, "run_times": {"this_property": ["r²SCAN DFPT Γ-point phonons, permittivity and Born charges with their ground state (12 atoms, 75 k-points, further k-points of its own for the field's response): 18 s on 16 vCPUs (AMD EPYC).", "r²SCAN single point with band energies, 5 runs (12 atoms, 75 k-points): from 6 s (bands at 14 k-points) to 12 s (bands at 56 k-points) on 4 vCPUs (AMD EPYC), summing to 46 s.", "Together these used 7.9 vCPU-minutes."]}}